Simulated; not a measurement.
{"material": "HfO2 with Al on 6.25% of the cation sites and compensating vacancies on 1.56% of the O sites, with the dopants in quasi-random arrangement 2, stress-free", "wanted": "its permittivity, stiffness and piezoelectric constants", "series": ["HfO2 with 2 Al on cation sites and 1 anion vacancy, in a cell of 32 formula units, stress-free: the dopants' arrangement changes", "HfO2 with 2 X on cation sites and 1 anion vacancy, in a cell of 32 formula units, with the dopants in quasi-random arrangement 2, stress-free: the element X changes", "HfO2 with 2n Al on cation sites and n anion vacancies, in a cell of 32 formula units, with the dopants in quasi-random arrangement 2, stress-free: the number n changes"], "method": "Plane-wave PAW DFT in our DFT code, at 0 K, in a neutral periodic cell of 32 formula units, Hf30Al2O63, with a smooth cutoff centred at 570 eV (510 in HSE06). Structures were searched with the learned potential PET-MAD, and relaxed on the forces of r²SCAN+rVV10. The cations are in one fixed quasi-random arrangement. Vacancies and guest anions are on the lowest sites that a search of each stress-free phase found. The search for the tetragonal phase leans against forms in which Hf and Zr lose their eighth bond, so such a form can lie lower. The cell's edges are relaxed and its angles held, but for the monoclinic one. Values in r²SCAN, PBEsol, LDA and HSE06 are each relaxed again in that functional, on its own lattice. Gaps are between the last filled and the first empty level on four k-points that include Γ, after a search for lower electronic states. Optical permittivities and Born charges are by perturbation theory, on k-points that our DFT code refines. The ions' harmonic response, the stiffness and the Berry phases are by finite differences on the k-point (¼, ¼, ¼), and in HSE06 on those four points.", "definitions": "Permittivities are relative and at fixed strain, stiffnesses are at fixed field, and piezoelectric constants are the proper ones. All are those of one domain, with no part from moving walls, hopping defects or a change of phase. Axes 1, 2 and 3 are x, y and z, which lie along or near each cell's a, b and c. In the polar phase a is the long axis, and c points along the polarisation as counted from the fluorite structure. The tetragonal phase has a cell like the fluorite's, and its fourfold axis is that of its largest shift, which is usually a. d33f is along c, with the plane across it clamped. A mean is a third of the trace. The effective polar frequency is that at which one vibration with all the Born charges' strength would give the ions' part of the permittivity. The shifts are means along axis 3, for a field or a strain along it, and linearity is tested only there. Coordinations are Hoppe's effective ones.", "known_errors": ["Mean errors of r²SCAN+rVV10 against measurements at room temperature, with marks that were set beforehand: monoclinic and polar fluorites' static permittivity, 17% on 4 values (mark 25%); bulk yttria-stabilised zirconia's static permittivity, 21% on 4 values (mark 20%) and 44% on 1 change with doping, which misses; doped tetragonal and cubic films' static permittivity, 41% on 6 values (mark 25%), which misses; yttria-stabilised zirconia's optical permittivity, 9% on 1 value (mark 10%).", "For HfO2 and its alloys alone, the sizes were off by these amounts: static permittivity −31 to +145% (8 values).", "For ZrO2 and its alloys alone, the sizes were off by these amounts: static permittivity −11 to +27% (6 values); optical permittivity +9% (1 value).", "Laboratories differ by up to about half on these permittivities. Stiffnesses, piezoelectric constants, strained films and uncompensated vacancies weren't checked against measurements.", "Against denser k-meshes, in one or two doped cells, the semilocal permittivities, stiffnesses and e33 moved by 0.2% at most, and the shears' e by under 2%, but the one k-point splits tetragonal HfO2's two equal principal values by up to 6%.", "In 16 polar cells VASP, along our DFT code's patterns of shifts, differed on average by 2.9% in the ions' part of ε33, 3.7% in e33 and 0.6% in C33.", "In 3 doped hafnias, the standard deviation between two or three quasi-random arrangements was 0 to 2% in the monoclinic phase's mean static permittivity, 1 to 5% in the polar one's, 18 to 39% in the tetragonal one's and 7 to 43% in e33.", "In 5 doped zirconias, the standard deviation between two or three quasi-random arrangements was 0 to 1% in the monoclinic phase's mean static permittivity, 1 to 10% in the polar one's, 2 to 7% in the tetragonal one's and 3 to 32% in e33."], "doubts": ["Some of these results are doubtful; see the notes after them."], "phases": {"polar orthorhombic (Pca2₁)": {"mean_static_permittivity": {"r²SCAN+rVV10": 21.3, "r²SCAN": 22.5, "PBEsol": 22.6, "LDA": 21.2, "HSE06": 22.0}, "static_permittivity_11_22_33": {"r²SCAN+rVV10": [18.1, 22.6, 23.0], "r²SCAN": [18.7, 23.9, 24.9], "PBEsol": [19.2, 24.4, 24.2], "LDA": [18.3, 23.0, 22.3], "HSE06": [18.1, 23.1, 24.8]}, "mean_optical_permittivity": {"r²SCAN+rVV10": 4.61, "r²SCAN": 4.58, "PBEsol": 5.0, "LDA": 5.03, "HSE06": 4.3}, "e33_C_per_m2": {"r²SCAN+rVV10": -1.87, "r²SCAN": -1.96, "PBEsol": -1.82, "LDA": -1.9, "HSE06": -2.06}, "e31_C_per_m2": {"r²SCAN+rVV10": -2.21, "r²SCAN": -2.81, "PBEsol": -2.16, "LDA": -1.76, "HSE06": -2.93}, "e32_C_per_m2": {"r²SCAN+rVV10": -1.75, "r²SCAN": -1.97, "PBEsol": -1.73, "LDA": -1.62, "HSE06": -1.98}, "e15_C_per_m2": {"r²SCAN+rVV10": -0.31, "r²SCAN": -0.44, "PBEsol": -0.3, "LDA": -0.19, "HSE06": -0.48}, "e24_C_per_m2": {"r²SCAN+rVV10": 0.52, "r²SCAN": 0.47, "PBEsol": 0.57, "LDA": 0.62, "HSE06": 0.36}, "d33_pm_per_V": {"r²SCAN+rVV10": -3.2, "r²SCAN": -3.2, "PBEsol": -3.2, "LDA": -3.7, "HSE06": -3.7}, "d31_pm_per_V": {"r²SCAN+rVV10": -5.4, "r²SCAN": -8.7, "PBEsol": -5.5, "LDA": -3.4, "HSE06": -9.9}, "d32_pm_per_V": {"r²SCAN+rVV10": -1.9, "r²SCAN": -2.1, "PBEsol": -2.0, "LDA": -1.9, "HSE06": -1.9}, "d15_pm_per_V": {"r²SCAN+rVV10": -3.9, "r²SCAN": -6.9, "PBEsol": -4.1, "LDA": -2.3, "HSE06": -8.2}, "d24_pm_per_V": {"r²SCAN+rVV10": 5.5, "r²SCAN": 5.0, "PBEsol": 6.6, "LDA": 6.7, "HSE06": 3.7}, "d33f_pm_per_V": {"r²SCAN+rVV10": -4.98, "r²SCAN": -5.32, "PBEsol": -5.1, "LDA": -5.15, "HSE06": -5.63}, "C11_C22_C33_GPa": {"r²SCAN+rVV10": [325, 387, 376], "r²SCAN": [284, 377, 373], "PBEsol": [310, 367, 358], "LDA": [351, 388, 370], "HSE06": [270, 380, 373]}, "C23_C13_C12_GPa": {"r²SCAN+rVV10": [118, 81, 120], "r²SCAN": [113, 65, 100], "PBEsol": [114, 81, 116], "LDA": [122, 97, 136], "HSE06": [111, 56, 95]}, "C44_C55_C66_GPa": {"r²SCAN+rVV10": [94, 79, 123], "r²SCAN": [91, 67, 115], "PBEsol": [87, 73, 115], "LDA": [91, 83, 125], "HSE06": [92, 62, 112]}, "Hill_bulk_and_shear_moduli_GPa": {"r²SCAN+rVV10": [190, 108], "r²SCAN": [173, 101], "PBEsol": [183, 101], "LDA": [201, 108], "HSE06": [167, 100]}, "gap_eV": {"r²SCAN+rVV10": 4.5, "r²SCAN": 4.61, "PBEsol": 4.0, "LDA": 3.95, "HSE06": 5.76}, "lattice_constants_A": {"r²SCAN+rVV10": [5.239, 5.002, 5.032], "r²SCAN": [5.263, 5.014, 5.049], "PBEsol": [5.236, 5.003, 5.031], "LDA": [5.183, 4.962, 4.985], "HSE06": [5.265, 5.018, 5.053]}, "what_explains_them_in_r²SCAN+rVV10": {"volume_per_cation_site_A3": 32.96, "density_g_per_cm3": 10.102, "by_element": {"Al": {"coordination": 4.8, "bond_A": 1.881, "bader_charge_e": 2.58, "mean_born_charge_e": 3.28, "shift_against_O_pm_per_MV_per_cm": 0.32, "shift_against_O_pm_per_percent_of_strain": -0.78}, "Hf": {"coordination": 6.6, "bond_A": 2.124, "bader_charge_e": 2.73, "mean_born_charge_e": 5.15, "shift_against_O_pm_per_MV_per_cm": 0.78, "shift_against_O_pm_per_percent_of_strain": -1.29}, "O": {"coordination": 3.3, "bond_A": 2.106, "bader_charge_e": -1.38, "mean_born_charge_e": -2.56}}, "largest_shear_stress_that_the_held_shape_leaves_GPa": 1.1, "anions'_mean_polar_shift_A": 0.252, "vacancies'_and_guest_anions'_sites": [{"what": "anion vacancy", "bonded_sites": ["Al", "Al", "Hf", "Hf"], "nearest_dopant_A": 2.1}], "effective_polar_frequency_per_cm": 304, "ions'_part_of_the_permittivity_33": {"linear": 18.5, "between fields of ±1 MV/cm": 18.5}, "with_the_ions_clamped": {"e33_C_per_m2": 0.57, "C33_GPa": 454}, "ions'_part_of_e33_C_per_m2": {"linear": -2.44, "between strains of ±0.5%": -2.45}}}, "tetragonal (P4₂/nmc)": {"mean_static_permittivity": {"r²SCAN+rVV10": 32.5, "r²SCAN": 33.5, "PBEsol": 35.2, "LDA": 34.4, "HSE06": 32.5}, "static_permittivity's_principal_values": {"r²SCAN+rVV10": [17.7, 35.0, 44.7], "r²SCAN": [17.9, 38.4, 44.3], "PBEsol": [19.2, 39.5, 47.0], "LDA": [19.1, 36.2, 47.8], "HSE06": [17.9, 38.9, 40.7]}, "mean_optical_permittivity": {"r²SCAN+rVV10": 4.59, "r²SCAN": 4.55, "PBEsol": 4.97, "LDA": 5.0, "HSE06": 4.29}, "Hill_bulk_and_shear_moduli_GPa": {"r²SCAN+rVV10": [190, 70]}, "gap_eV": {"r²SCAN+rVV10": 5.04, "r²SCAN": 5.13, "PBEsol": 4.46, "LDA": 4.34, "HSE06": 6.31}, "lattice_constants_A": {"r²SCAN+rVV10": [5.189, 5.043, 5.064], "r²SCAN": [5.219, 5.055, 5.077], "PBEsol": [5.182, 5.043, 5.064], "LDA": [5.12, 5.003, 5.022], "HSE06": [5.215, 5.058, 5.078]}, "share_of_Hf_and_Zr_with_eight_bonds_of_those_that_vacancies_allow": {"r²SCAN+rVV10": 0.5, "r²SCAN": 0.46, "PBEsol": 0.5, "LDA": 0.5, "HSE06": 0.46}, "what_explains_them_in_r²SCAN+rVV10": {"volume_per_cation_site_A3": 33.12, "density_g_per_cm3": 10.052, "by_element": {"Al": {"coordination": 4.5, "bond_A": 1.825, "bader_charge_e": 2.58, "mean_born_charge_e": 3.12, "shift_against_O_pm_per_MV_per_cm": 0.61}, "Hf": {"coordination": 6.5, "bond_A": 2.125, "bader_charge_e": 2.73, "mean_born_charge_e": 5.16, "shift_against_O_pm_per_MV_per_cm": 1.61}, "O": {"coordination": 3.2, "bond_A": 2.101, "bader_charge_e": -1.38, "mean_born_charge_e": -2.56}}, "largest_shear_stress_that_the_held_shape_leaves_GPa": 1.1, "anions'_mean_tetragonal_shift_along_a_b_c_A": [0.31, 0.02, 0.01], "vacancies'_and_guest_anions'_sites": [{"what": "anion vacancy", "bonded_sites": ["Al", "Al", "Hf", "Hf"], "nearest_dopant_A": 2.1}], "effective_polar_frequency_per_cm": 233, "ions'_part_of_the_permittivity_33": {"linear": 36.9, "between fields of ±1 MV/cm": 37.0}}}, "monoclinic (P2₁/c)": {"mean_static_permittivity": {"r²SCAN+rVV10": 17.2, "r²SCAN": 17.3, "PBEsol": 18.2, "LDA": 17.6, "HSE06": 16.6}, "static_permittivity's_principal_values": {"r²SCAN+rVV10": [14.3, 18.0, 19.3], "r²SCAN": [14.5, 18.0, 19.6], "PBEsol": [15.0, 19.1, 20.5], "LDA": [14.4, 18.5, 19.8], "HSE06": [14.2, 17.1, 18.7]}, "mean_optical_permittivity": {"r²SCAN+rVV10": 4.48, "r²SCAN": 4.45, "PBEsol": 4.84, "LDA": 4.87, "HSE06": 4.18}, "Hill_bulk_and_shear_moduli_GPa": {"r²SCAN+rVV10": [179, 94]}, "gap_eV": {"r²SCAN+rVV10": 4.58, "r²SCAN": 4.59, "PBEsol": 3.99, "LDA": 3.96, "HSE06": 5.7}, "lattice_constants_A": {"r²SCAN+rVV10": [5.246, 5.065, 5.17], "r²SCAN": [5.28, 5.088, 5.168], "PBEsol": [5.252, 5.07, 5.167], "LDA": [5.195, 5.021, 5.132], "HSE06": [5.287, 5.101, 5.161]}, "what_explains_them_in_r²SCAN+rVV10": {"angles_deg": [90.0, 90.0, 98.8], "volume_per_cation_site_A3": 33.94, "density_g_per_cm3": 9.811, "by_element": {"Al": {"coordination": 4.5, "bond_A": 1.868, "bader_charge_e": 2.59, "mean_born_charge_e": 3.37, "shift_against_O_pm_per_MV_per_cm": 0.85}, "Hf": {"coordination": 6.6, "bond_A": 2.121, "bader_charge_e": 2.72, "mean_born_charge_e": 5.08, "shift_against_O_pm_per_MV_per_cm": 0.5}, "O": {"coordination": 3.3, "bond_A": 2.105, "bader_charge_e": -1.38, "mean_born_charge_e": -2.53}}, "largest_shear_stress_that_the_held_shape_leaves_GPa": 1.4, "vacancies'_and_guest_anions'_sites": [{"what": "anion vacancy", "bonded_sites": ["Al", "Hf", "Hf"], "nearest_dopant_A": 2.1}], "effective_polar_frequency_per_cm": 343, "ions'_part_of_the_permittivity_33": {"linear": 13.4, "between fields of ±1 MV/cm": 13.4}}}}, "changes": {"from": "HfO2 with Al on 6.25% of the cation sites and compensating vacancies on 1.56% of the O sites, stress-free", "the polar phase's mean static permittivity": {"r²SCAN+rVV10": -1.8, "r²SCAN": -0.8, "PBEsol": -1.8, "LDA": -2.0, "HSE06": -0.4, "methods_agree_on_the_sign": "yes"}, "the polar phase's e33, in C/m²": {"r²SCAN+rVV10": -0.4, "r²SCAN": -0.74, "PBEsol": -0.37, "LDA": -0.56, "HSE06": -0.86, "methods_agree_on_the_sign": "yes"}, "the polar phase's d33 with its plane clamped, in pm/V": {"r²SCAN+rVV10": -0.86, "r²SCAN": -2.15, "PBEsol": -0.81, "LDA": -1.74, "HSE06": -2.59, "methods_agree_on_the_sign": "yes"}, "the tetragonal phase's mean static permittivity": {"r²SCAN+rVV10": 3.8, "r²SCAN": 3.7, "PBEsol": 4.2, "LDA": 5.5, "HSE06": 3.5, "methods_agree_on_the_sign": "yes", "note": "In at least one method the other case's tetragonal cell is far from its pure phase."}, "the monoclinic phase's mean static permittivity": {"r²SCAN+rVV10": 0.2, "r²SCAN": 0.0, "PBEsol": 0.4, "LDA": 0.4, "HSE06": -0.1, "methods_agree_on_the_sign": "too close to tell"}}, "r²SCAN+rVV10_structure_of_the_polar_phase": {"cell_A": [[10.477, 0.0, 0.0], [0.0, 10.003, 0.0], [0.0, 0.0, 10.064]], "fractional_positions": {"Al": "0.9415 0.0176 0.0051; 0.0205 0.7312 0.7197", "Hf": "0.9841 0.9832 0.5139; 0.0214 0.7629 0.2487; 0.9837 0.4979 0.9955; 0.9843 0.4877 0.4949; 0.0140 0.2580 0.7520; 0.0130 0.2487 0.2442; 0.7678 0.9901 0.7574; 0.7713 0.9892 0.2584; 0.7365 0.7637 0.0007; 0.7365 0.7576 0.5063; 0.7681 0.4987 0.7477; 0.7696 0.4937 0.2506; 0.7337 0.2653 0.9995; 0.7364 0.2566 0.5016; 0.4832 0.9951 0.0015; 0.4908 0.9918 0.4965; 0.5139 0.7599 0.7505; 0.5194 0.7563 0.2509; 0.4839 0.4897 0.0048; 0.4859 0.4898 0.5008; 0.5179 0.2632 0.7513; 0.5181 0.2577 0.2515; 0.2730 0.0038 0.7369; 0.2676 0.9884 0.2486; 0.2397 0.7484 0.0025; 0.2363 0.7583 0.5029; 0.2623 0.4958 0.7527; 0.2646 0.4870 0.2528; 0.2297 0.2529 0.0017; 0.2313 0.2601 0.4981", "O": "0.8641 0.8807 0.8987; 0.8886 0.8419 0.6432; 0.8707 0.8516 0.3856; 0.8978 0.8763 0.1342; 0.9333 0.6021 0.8116; 0.8168 0.5845 0.5642; 0.9374 0.5904 0.3166; 0.8195 0.5972 0.0709; 0.8639 0.3643 0.8722; 0.8855 0.3518 0.6228; 0.8659 0.3542 0.3722; 0.8859 0.3607 0.1212; 0.9317 0.0984 0.8362; 0.8206 0.0857 0.5788; 0.9336 0.0903 0.3364; 0.8113 0.1030 0.0844; 0.6089 0.8942 0.8763; 0.6363 0.8955 0.6277; 0.6212 0.8922 0.3775; 0.6401 0.8960 0.1274; 0.6835 0.6658 0.8198; 0.5675 0.6584 0.5756; 0.6859 0.6599 0.3237; 0.5680 0.6588 0.0717; 0.6141 0.4012 0.8747; 0.6355 0.3947 0.6256; 0.6184 0.3938 0.3767; 0.6350 0.3969 0.1265; 0.6838 0.1619 0.8225; 0.5678 0.1613 0.5714; 0.6832 0.1576 0.3254; 0.5654 0.1646 0.0685; 0.3470 0.8686 0.8743; 0.3873 0.8586 0.6227; 0.3693 0.8525 0.3747; 0.3930 0.8536 0.1226; 0.4231 0.6001 0.8308; 0.3190 0.5922 0.5749; 0.4354 0.5869 0.3212; 0.3173 0.5865 0.0763; 0.3624 0.3579 0.8777; 0.3822 0.3577 0.6286; 0.3674 0.3535 0.3782; 0.3840 0.3540 0.1284; 0.4352 0.0944 0.8186; 0.3207 0.0905 0.5617; 0.4377 0.0864 0.3166; 0.3180 0.0909 0.0728; 0.1288 0.8837 0.6538; 0.1200 0.8964 0.3840; 0.1501 0.8815 0.1227; 0.1688 0.6736 0.8192; 0.0677 0.6570 0.5640; 0.1876 0.6585 0.3246; 0.0705 0.6562 0.0744; 0.1145 0.3954 0.8729; 0.1338 0.3957 0.6236; 0.1154 0.3892 0.3726; 0.1337 0.3882 0.1232; 0.1809 0.1546 0.8245; 0.0733 0.1520 0.5793; 0.1848 0.1588 0.3180; 0.0594 0.1420 0.0705"}}, "notes_on_the_results": {"doubts": ["In every method the tetragonal cell has distorted with the cell's own period, and only 46 to 50% of the Hf and Zr that could have eight bonds keep them. That can halve its permittivity."]}, "run_times": ["one phase's search with PET-MAD, and its r²SCAN+rVV10 relaxations in our DFT code, 3 runs (95 atoms): 743 to 878 s each on 4 vCPUs (AMD EPYC).", "one phase's search with PET-MAD, and its r²SCAN+rVV10 relaxations in our DFT code, 3 runs (95 atoms): 804 to 1,078 s each on 8 vCPUs (AMD EPYC).", "r²SCAN+rVV10 relaxations and responses to fields and strains, for 3 phases, in our DFT code (95 atoms): 5,992 s on 16 vCPUs (Intel Xeon).", "the phases relaxed again in r²SCAN, in our DFT code, with steps from PET-MAD (95 atoms): 390 s on 8 vCPUs (AMD EPYC).", "r²SCAN relaxations and responses to fields and strains, for 3 phases, in our DFT code (95 atoms): 2,725 s on 16 vCPUs (Intel Xeon).", "the phases relaxed again in PBEsol, in our DFT code, with steps from PET-MAD (95 atoms): 118 s on 8 vCPUs (AMD EPYC).", "PBEsol relaxations and responses to fields and strains, for 3 phases, in our DFT code (95 atoms): 4,600 s on 16 vCPUs (Intel Xeon).", "the phases relaxed again in LDA, in our DFT code, with steps from PET-MAD (95 atoms): 296 s on 8 vCPUs (AMD EPYC).", "LDA relaxations and responses to fields and strains, for 3 phases, in our DFT code (95 atoms): 3,936 s on 16 vCPUs (Intel Xeon).", "HSE06 relaxations and responses to fields and strains, for 3 phases, in our DFT code (95 atoms): 494 s on one H100."]}